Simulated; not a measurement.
{"formula": "Mg3ZnO4", "space_group": "Cmmm", "property": "spin–orbit splittings at the band edges", "method": {"name": "r²SCAN with spin–orbit coupling", "program": "dft", "known_error": "In our tests on 11 semiconductors with no atom heavier than tellurium, r²SCAN's split-off energies were typically 5% under the measured ones (in Carrier and Wei, arXiv:cond-mat/0403409), while its gaps are usually too narrow, and its spin splittings have had only one test against measurement (Sakano et al., arXiv:1205.3005)."}, "notes": ["The bands, and so the gap, were made self-consistent with spin–orbit coupling, with no atom moved.", "The crystal has an inversion, which with time reversal keeps every level twofold, so no band's spins are split.", "Coordinates of k are in the reciprocal axes of the conventional cell.", "The remaining notes are on the crystal's structure and ground state.", "The gap in r²SCAN is typically 20 to 30% too narrow, by our tests."], "structure": {"cell": {"a": 5.965, "b": 8.44, "c": 2.987}, "sites": [["Mg", "2a", 0, 0, 0], ["Mg", "4f", 0.25, 0.25, 0.5], ["Zn", "2b", 0.5, 0, 0], ["O", "4h", 0.2452, 0, 0.5], ["O", "4i", 0, 0.2473, 0]], "relaxed_in": "r²SCAN", "starting_structure": "a calculated one from the Alexandria database"}, "values": {"r²SCAN_gap_without_the_coupling_eV": 4.21, "r²SCAN_gap_with_the_coupling_eV": 4.21, "valence_top_at": "zone-boundary point k = (0, 1, 0.5)", "conduction_bottom_at": "Γ", "valence_spin_splitting_meV": 0, "valence_spin_splitting_coefficient_α_eV_Å": 0, "conduction_spin_splitting_meV": 0, "conduction_spin_splitting_coefficient_α_eV_Å": 0}, "ground_state": {"method": "r²SCAN", "program": "dft", "energy_above_hull_meV_per_atom": 24, "magnetic_order": "none"}, "notes_on_the_results": {"notes": ["Without the coupling, neither edge is a threefold level that lies clear of the other bands, so no split-off energy is given."]}, "run_times": {"this_property": ["r²SCAN+SOC single point with band energies (8 atoms, 120 k-points, with a search for the band edges over many further k-points): 4 s on 16 vCPUs (AMD EPYC)."]}}